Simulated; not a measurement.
{"formula": "Y3NiPt2Pb3", "space_group": "P-62m", "property": "optical response and colour of a metal", "method": {"name": "r²SCAN", "program": "dft", "known_error": "In our tests on 21 metals, its reflectance near 633 nm missed the measured one by 4 percentage points in the median, but by 19 to 28 in copper, TiN and AuAl₂, and in an earlier test by 38 in VN."}, "notes": ["The spectrum is that of independent particles, without local fields or spin–orbit coupling. The free electrons' damping isn't calculated, but taken as 0.1 eV. The transitions between bands are smeared by 0.1 eV, and their lifetimes, which would smooth peaks and dips, are left out.", "A reflectance is a flat surface's at normal incidence, and the colour is that of its mirror reflection in daylight. They and ε are means over polarisations. The film is free-standing and has that mean ε, and the sunlight is AM1.5G. The sphere is far smaller than the wavelength, and a value for a range is a mean over photon energy. The dip is the lowest clear local minimum from 390 to 750 nm, and its place is only rough.", "The lowest plasmon is taken as the first energy at which ε₁ rises through zero with an ε₂ under 2, or under 5 if that zero is sharp. The strongest peak of energy loss can lie far higher. Over 8 eV ε₁ often grazes zero, so the plasmon can be many eV wide, and another zero could have counted. Its energy hasn't been tested against measurement."], "values": {"unscreened_plasma_energy_of_free_electrons_eV": 3.36, "least_unscreened_plasma_energy_over_polarisations_eV": 2.16, "polarisation_of_plasmon_and_onset": "along c", "lowest_plasmon_eV": 13.28, "interband_onset_eV": null, "reflectance_percent": {"450 nm": 50, "550 nm": 51, "633 nm": 52, "650 nm": 53}, "permittivity_at_633_nm": {"ε1": 3.8, "ε2": 21}, "dip_in_reflectance": {"wavelength_nm": 490, "reflectance_percent": 50}, "interband_ε2": {"0.5 eV": 39, "0.75 eV": 36, "1 eV": 24, "1.25 eV": 31, "1.5 eV": 31, "2 eV": 21, "3 eV": 20, "5 eV": 8.2}, "colour_CIELAB": {"L*": 77, "a*": 1, "b*": 0, "C*": 1}, "sunlight_absorbed_by_an_opaque_piece_percent": 43, "daylight_through_a_10_nm_film_percent": 22, "width_of_hyperbolic_range_eV": 0.0, "absorption_of_a_small_sphere_in_water_um2_per_um3": {"400 to 700 nm": 13, "700 to 1350 nm": 4.0}, "mean_interband_ε2_from_800_to_2500_nm": 31}, "structure": {"cell": {"a": 7.69, "c": 3.853}, "sites": [["Y", "3f", 0.4039, 0, 0], ["Ni", "1a", 0, 0, 0], ["Pt", "2d", "1/3", "2/3", 0.5], ["Pb", "3g", 0.7469, 0, 0.5]], "relaxed_in": "r²SCAN", "starting_structure": "a guess, made by putting other elements into another crystal's structure, and relaxing or resizing it with learned potentials"}, "ground_state": {"method": "r²SCAN", "program": "dft", "energy_above_hull_meV_per_atom": 0, "magnetic_order": "none"}, "notes_on_the_results": {"notes": ["The free electrons' plasma energy is 3.36 eV (2.2 across c and 4.9 along c). The plasmon is given for light polarised along c, where the crystal conducts best. That polarisation's ε₁ first rises through zero at 2.21 eV, but with an ε₂ of 12 that is too damped to count as a plasmon. The lowest zero that is sharp, or has little loss, is the plasmon at 13.28 eV.", "Up to 8 eV, the mean ε₂ of the transitions between bands has local peaks of 37 at 0.5 eV and 32 at 1.4 eV. For light polarised along c, the ε₂ of the transitions between bands is already over 1 at 0.3 eV, the lowest energy that is looked at, so no onset is given. A clear window, in which it stays under 1 just above the plasmon, is looked for only where the plasmon lies under 5 eV.", "At 633 nm, by axis, ε is 6.4 + 26i across c and −1.3 + 12i along c. Depending on the polarisation, it reflects 54% across c and 48% along c, a contrast of 6 points.", "The absorption of a small sphere of it in water has no strong, clear peak between 0.5 and 5 eV, but rises to 64 μm² per μm³ by 5 eV. The sphere's plasmon needs ε₁ near −3.5 and a small ε₂.", "From 0.3 eV, the lowest energy that is looked at, to 2.21 eV, ε₁ is negative for one polarisation and positive for another, and that is the widest of several such stretches. But to count as hyperbolic it has to be larger in size than ε₂ in both, and no such range is 0.05 eV wide. Within that stretch it comes nearest at 1.32 eV, where ε is 27 + 34i across c and −21 + 27i along c."]}, "run_times": {"this_property": ["r²SCAN single point with independent-particle optics (9 atoms, 396 k-points, 153 bands, k·p interpolation between the k-points): 2.3 min on 4 vCPUs (Intel Xeon)."]}}